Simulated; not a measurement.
{"formula": "Ti3InN", "space_group": "Cmcm", "property": "phonon spectrum", "method": {"name": "harmonic phonons by finite displacements in r²SCAN", "program": "The DFT code for the forces and phonopy 4.13 for the interpolation, with our own scripts for the force constants and sums", "known_error": "In our tests on crystals that r²SCAN makes metals without moments, the entropy at 298 K was typically 2% from the measured one and at worst 13% too low (13 crystals), the highest optical frequency at Γ, without any longitudinal shift, typically 4% and at worst 14% (14), and the zone's boundary wasn't tested."}, "notes": ["The force constants are from frozen waves at 12 distinct wavevectors, on a superlattice that is at least 14 Å across.", "The electrons are smeared by 0.15 eV, which weakens any anomaly that comes from the Fermi surface.", "The sums over the modes are given whether or not the crystal survives to each temperature, and leave out anharmonicity, thermal expansion and the electrons' part.", "The k-points can move a metal's low modes far: in our tests a denser mesh raised one by half in one metal, and made a large imaginary one real in another.", "An instability that the Fermi surface causes between the calculated wavevectors could be missed, as could a weak one to a uniform strain.", "The Debye temperature is that of a Debye spectrum with the same mean frequency, and can lie far from the usual one, which rests on the sound waves.", "The dispersion's lines are in the reciprocal axes of the conventional cell, and run from Γ up to the wave that doubles the primitive cell. A point with * is interpolated, which is least sure for the lowest branches, and can make a real mode imaginary.", "Wavevectors q are in the reciprocal axes of the conventional cell. After ≡ comes the shortest equivalent one."], "structure": {"cell": {"a": 3.098, "b": 11.34, "c": 8.536}, "sites": [["Ti", "4c", 0, 0.0271, 0.25], ["Ti", "8f", 0, 0.3843, 0.0333], ["In", "4c", 0, 0.7453, 0.25], ["N", "4a", 0, 0, 0]], "relaxed_in": "r²SCAN", "starting_structure": "a calculated one from the Open Quantum Materials Database"}, "values": {"has_imaginary_modes": false, "highest_frequency_cm-1": 618, "optical_frequencies_at_gamma_cm-1": [94, 118, 134, 144, 150, 156, 156, 184, 196, 206, 207, 215, 231, 236, 250, 254, 257, 268, 276, 332, 349, 503, 524, 552, 553, 616, 618], "frequencies_at_zone_boundary_cm-1": {"q = (1, 0, 1/2) ≡ (0, 1, 1/2)": [69, 69, 93, 93, 109, 109, 135, 135, 182, 182, 191, 191, 202, 202, 234, 234, 249, 249, 254, 254, 266, 266, 349, 349, 510, 510, 548, 548, 615, 615], "q = (0, 0, 1/2)": [69, 69, 72, 72, 110, 110, 139, 139, 167, 167, 181, 181, 197, 197, 227, 227, 245, 245, 256, 256, 275, 275, 341, 341, 511, 511, 553, 553, 616, 616], "q = (1, 0, 0) ≡ (0, 1, 0)": [78, 80, 88, 96, 96, 122, 124, 130, 149, 160, 182, 216, 216, 227, 233, 238, 240, 249, 254, 256, 261, 265, 344, 357, 501, 521, 545, 554, 613, 617], "q = (1/2, 1/2, 1/2)": [112, 112, 128, 128, 134, 134, 195, 195, 206, 206, 226, 226, 234, 234, 244, 244, 256, 256, 261, 261, 289, 289, 314, 314, 492, 492, 573, 573, 609, 609], "q = (1/2, 1/2, 0)": [118, 122, 124, 126, 130, 136, 181, 194, 219, 221, 225, 225, 226, 237, 239, 242, 243, 255, 260, 272, 289, 290, 296, 329, 485, 503, 571, 575, 605, 611]}, "dispersion_cm-1": {"(ζ, 0, 0)": {"ζ = 0": [0, 0, 0, 94, 118, 134, 144, 150, 156, 157, 184, 196, 206, 207, 215, 231, 236, 250, 253, 257, 268, 276, 332, 349, 503, 524, 552, 553, 616, 618], "ζ = 1/2*": [118, 122, 124, 125, 133, 135, 181, 193, 214, 219, 225, 225, 231, 237, 237, 242, 244, 256, 258, 275, 288, 289, 296, 329, 485, 502, 571, 574, 605, 611], "ζ = 1": [78, 80, 88, 96, 96, 122, 124, 130, 149, 160, 182, 216, 216, 227, 233, 238, 240, 249, 254, 256, 261, 265, 344, 357, 501, 521, 545, 554, 613, 617]}, "(0, ζ, 0)": {"ζ = 0": [0, 0, 0, 94, 118, 134, 144, 150, 156, 157, 184, 196, 206, 207, 215, 231, 236, 250, 253, 257, 268, 276, 332, 349, 503, 524, 552, 553, 616, 618], "ζ = 1/2*": [52, 52, 76, 96, 105, 111, 128, 152, 155, 157, 192, 195, 216, 216, 223, 237, 238, 247, 254, 259, 265, 272, 338, 352, 502, 523, 548, 553, 615, 617], "ζ = 1": [78, 80, 88, 96, 96, 122, 124, 130, 149, 160, 182, 216, 216, 227, 233, 238, 240, 249, 254, 256, 261, 265, 344, 357, 501, 521, 545, 554, 613, 617]}, "(0, 0, ζ)": {"ζ = 0": [0, 0, 0, 94, 118, 134, 144, 150, 156, 157, 184, 196, 206, 207, 215, 231, 236, 250, 253, 257, 268, 276, 332, 349, 503, 524, 552, 553, 616, 618], "ζ = 1/4*": [37, 37, 61, 88, 103, 135, 136, 149, 155, 165, 185, 188, 196, 208, 221, 230, 237, 247, 254, 265, 267, 276, 335, 346, 505, 520, 552, 553, 616, 617], "ζ = 1/2": [69, 69, 72, 72, 110, 110, 139, 139, 167, 167, 181, 181, 197, 197, 227, 227, 245, 245, 256, 256, 275, 275, 341, 341, 511, 511, 553, 553, 616, 616]}}, "density_of_states": {"bin_width_cm-1": 40, "percent_of_modes": [0, 2, 10, 10, 12, 16, 20, 4, 5, 0, 0, 0, 6, 3, 4, 7]}, "mean_frequency_cm-1": 276, "mean_frequency_by_element_cm-1": {"Ti": 242, "In": 136, "N": 519}, "debye_temperature_of_the_mean_frequency_K": 530, "widest_gap_cm-1": 128, "branch_groups": [{"branches": 24, "range_cm-1": [0, 357], "kinetic_energy_percent": {"Ti": 72, "In": 25}}, {"branches": 2, "range_cm-1": [485, 524], "kinetic_energy_percent": {"N": 90}}, {"branches": 2, "range_cm-1": [545, 575], "kinetic_energy_percent": {"N": 87, "Ti": 13}}, {"branches": 2, "range_cm-1": [605, 618], "kinetic_energy_percent": {"N": 89, "Ti": 11}}], "zero_point_energy_meV_per_atom": 51.4, "vibrational_free_energy_meV_per_atom": {"50 K": 51, "100 K": 49, "200 K": 38, "298 K": 17, "600 K": -84, "1000 K": -276}, "vibrational_entropy_J_per_K_mol_atoms": {"50 K": 1.3, "100 K": 6.0, "200 K": 15.9, "298 K": 23.8, "600 K": 39.6, "1000 K": 52.0}, "isochoric_heat_capacity_J_per_K_mol_atoms": {"50 K": 3.5, "100 K": 10.5, "200 K": 18.0, "298 K": 21.1, "600 K": 23.8, "1000 K": 24.5}, "isochoric_specific_heat_at_298_K_J_per_g_K": 0.387, "mean_on_site_force_constant_N_per_m": {"Ti": 186, "In": 142, "N": 234}, "rms_displacement_along_one_axis_at_298_K_Å": {"Ti": 0.067, "In": 0.071, "N": 0.068}, "rms_displacement_along_one_axis_at_0_K_Å": {"Ti": 0.041, "In": 0.035, "N": 0.052}, "rms_displacement_by_axis_at_298_K_Å": {"Ti": {"a": 0.065, "b": 0.07, "c": 0.067}, "In": {"a": 0.074, "b": 0.068, "c": 0.07}, "N": {"a": 0.063, "b": 0.073, "c": 0.068}}}, "ground_state": {"method": "r²SCAN", "program": "dft", "energy_above_hull_meV_per_atom": 0, "magnetic_order": "none"}, "notes_on_the_results": {"notes": ["The zone's boundary is listed only where a wave doubles the cell. The softest mode there has 50% of its kinetic energy on In and 48% on Ti."]}, "run_times": {"this_property": ["r²SCAN single point, 88 runs: from 12 s (10 atoms, 768 k-points) to 9.1 min (60 atoms, 128 k-points) on 16 vCPUs, summing to 5.0 h.", "phonopy, phonon spectrum and thermal properties from given force constants (10 atoms): 2 s on 4 vCPUs (Intel Xeon).", "phonopy, phonon density of states from given force constants (10 atoms): 2 s on 4 vCPUs (Intel Xeon).", "phonopy, phonon dispersion from given force constants (10 atoms): 1 s on 4 vCPUs (Intel Xeon).", "Together these used 80 vCPU-hours."]}}